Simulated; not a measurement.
{"formula": "Rb4Th2(P2Se6)3", "space_group": "P-1", "property": "point defect", "of": {"defect": "As on Se's site", "site": ["Se", "2i", 0.1105, 0.2711, 0.8271]}, "method": {"name": "r²SCAN+rVV10 supercell at one k-point, searched from several starting structures in PBEsol, corrected for its size, and set against HSE06's band edges", "program": "VASP 6.6.1, with our DFT code for the band edges and the permittivity, and pydefect 0.10.1 for the correction", "known_error": "Twenty-four acceptors' levels were 0.26 eV from measured ones on average, and mostly too deep, and localised holes were up to 0.8 eV too deep; formation energies were 0.5 eV off for Schottky and Frenkel pairs, nearly all in halides, and a like calculation of neutral oxygen vacancies was 0.8 eV off."}, "notes": ["The remaining notes are on the crystal's structure and ground state.", "A measured crystal that otherwise matches it is reported with a distortion to a lower symmetry, which the calculated one lacks.", "The gap in r²SCAN+rVV10 is typically 20 to 30% too narrow, by our tests."], "caution": "Some of these results are doubtful; see the notes after them.", "structure": {"cell": {"a": 10.3, "b": 10.546, "c": 16.693, "alpha": 90.4, "beta": 107.74, "gamma": 91.85}, "sites": [["Rb", "2i", 0.0239, 0.2521, 0.0321], ["Rb", "2i", 0.2585, 0.3186, 0.3705], ["Rb", "2i", 0.296, 0.8296, 0.6522], ["Rb", "2i", 0.4541, 0.7394, 0.9597], ["Th", "2i", 0.1948, 0.7755, 0.2784], ["Th", "2i", 0.2266, 0.2813, 0.6705], ["P", "2i", 0.0444, 0.9579, 0.7739], ["P", "2i", 0.0704, 0.5764, 0.4906], ["P", "2i", 0.2154, 0.085, 0.8512], ["P", "2i", 0.2739, 0.5695, 0.1218], ["P", "2i", 0.4599, 0.4948, 0.2152], ["P", "2i", 0.4911, 0.9285, 0.4466], ["Se", "2i", 0.0053, 0.9419, 0.351], ["Se", "2i", 0.0126, 0.2454, 0.4858], ["Se", "2i", 0.0313, 0.5647, 0.3518], ["Se", "2i", 0.0996, 0.7644, 0.7789], ["Se", "2i", 0.1105, 0.2711, 0.8271], ["Se", "2i", 0.1139, 0.0019, 0.1673], ["Se", "2i", 0.1237, 0.5171, 0.1871], ["Se", "2i", 0.2448, 0.4886, 0.0001], ["Se", "2i", 0.2734, 0.0296, 0.9793], ["Se", "2i", 0.2725, 0.5155, 0.5657], ["Se", "2i", 0.2945, 0.1129, 0.5379], ["Se", "2i", 0.2959, 0.7768, 0.1279], ["Se", "2i", 0.3574, 0.4507, 0.8195], ["Se", "2i", 0.3692, 0.7668, 0.4687], ["Se", "2i", 0.3741, 0.0831, 0.7886], ["Se", "2i", 0.3789, 0.0112, 0.3269], ["Se", "2i", 0.4181, 0.2947, 0.2186], ["Se", "2i", 0.468, 0.6175, 0.3277]], "relaxed_in": "r²SCAN+rVV10", "starting_structure": "a measured one from the Crystallography Open Database"}, "values": {"host_band_gap_eV": 2.33, "stable_charges": [1, 0, -1], "transition_levels": [{"charges": "+1/0", "above_valence_band_eV": 0.83, "below_conduction_band_eV": 1.51}, {"charges": "0/-1", "above_valence_band_eV": 1.02, "below_conduction_band_eV": 1.32}], "formation_energy_with_fermi_level_at_valence_band_top_eV": {"+1": 0.41, "0": 1.24, "-1": 2.26}, "formation_energy_with_fermi_level_in_mid_gap_eV": 1.09, "growth_for_these_energies": {"favours_the_defect": "most", "chemical_potentials_from_elements_at_0_K_eV": {"As": 0.0, "Se": -0.38}, "in_equilibrium_with": ["elemental As", "elemental P", "solid Rb₄P₂Se₆ (structure by analogy)", "solid Rb₂Th₇Se₁₅"]}, "unpaired_electrons": {"+1": 0, "0": 1, "-1": 0}}, "ground_state": {"method": "r²SCAN+rVV10", "program": "our DFT code", "energy_above_hull_meV_per_atom": 0, "magnetic_order": "none"}, "notes_on_the_results": {"notes": ["Charges from +1 to −1 were calculated, in a supercell of 60 atoms whose images lie 10.3 Å apart. There, at one mean-value k-point, away from Γ, VASP relaxed twelve defect structures with PBEsol, and then, with r²SCAN+rVV10, the best at each charge that the defect held. A relaxation stops, often at its first step in the second functional, once it is predicted to gain under 4 meV more in the first or 8 meV in the second, and that gain is counted. One that runs out of steps may have up to 50 meV left. The size correction (after Kumagai and Oba) uses a static permittivity of 9.2 to 11.9 by axis. Of three sites it is on the one that is lowest at a charge of −1, by 0.12 and 0.56 eV in PBEsol. Its other charges were started only there, and on another site its levels may differ. Of the 36 sites that Se has, only three were calculated.", "Aligned by the mean electrostatic potential, HSE06's valence-band top lies 0.29 eV below r²SCAN+rVV10's, and its conduction-band bottom 0.26 eV above r²SCAN+rVV10's, whose gap is 1.78 eV with the supercell's settings. These values leave out spin–orbit coupling, which hardly changes the ground state's gap. Unless it is said below, a deep level stays put while those edges move, so its depth changes by that edge's shift.", "At the level (0/−1) the hole is localised on a single As (one with 1 P neighbour), though it is at the point of spreading. Its energy is taken from the orbital that it empties, in the distorted cell with that orbital filled, since r²SCAN would spread it out, and moves with the valence-band top from r²SCAN to HSE06. In our tests holes that spread this far over their neighbours came out 0.2 to 0.3 eV too deep in a cell of the usual size.", "At a charge of −1, it has 1 P at 2.26 Å, where Se had 1 P at 2.25 Å. At a charge of +1, it has 1 P at 2.34 Å and 1 Se at 2.58 Å, where Se had 1 P at 2.25 Å, and lies 0.3 Å off the site, and one Se atom has moved 1.0 Å towards the defect's site. At a charge of 0 the defect has the localised hole. 30% of its orbital is on one As, with 32% in all on three Se, 9% on one Th and 6% on one P, up to 6.5 Å away. The As's bond to P, of 2.26 Å, lengthens by 0.02 Å. Farther out, one Se at 3.76 Å moves most, by 0.37 Å.", "The following capture's numbers are only for information, and aren't settled, since the carrier is loosely trapped, and in GaN such a one's emission came out 0.8 eV too low. At a charge of 0 the defect can capture an electron from the conduction-band bottom, which frees 1.32 eV. The atoms then move, by 6.5 amu^½ Å in mass-weighted distance, and give 0.46 eV to phonons, so the emission peaks at 0.85 eV. Of that relaxation, 0.10 eV is the correction for the cell's size, mostly for the ions' polarisation beyond it. The motion and its forces are only those within the cell. By the forces that set off that motion, the phonons' mean energy is 20 meV, and so the Huang–Rhys factor is 23. That makes the band 0.23 eV wide at half its height in the cold, and 0.37 eV at 300 K. The two states' parabolas cross 0.39 eV up, which is the classical barrier to capture without light. Any error in HSE06's gap passes into these energies.", "Much of the conduction-band bottom lies on Th, whose 5f levels r²SCAN+rVV10 misplaces, so the defect's levels are less sure than usual.", "By this method a hole also traps itself in the perfect crystal, by perhaps 0.20 eV, so no more than the rest of its depth binds it to the defect.", "With the Fermi level less than 0.08 eV below the conduction-band bottom its energy is below zero, so it would form until it had pushed the Fermi level back.", "The charge 0 is stable by only 0.09 eV, which is within this method's error, so it may not be stable at all. Only the nearest neighbours are listed, so longer bonds may be left out.", "The remaining notes are on the crystal's structure and ground state.", "The crystal's relaxation began in space group P1 with 60 atoms in the primitive cell, and ended within 0.03 Å of the higher symmetry of space group P-1."]}, "run_times": {"this_property": ["Our DFT code, r²SCAN single point (60 atoms, 9 k-points): 5 s on one H100 GPU.", "Our DFT code, r²SCAN single point (60 atoms, 24 k-points): 73 s on 16 vCPUs (Intel Xeon).", "Our DFT code, r²SCAN single point with band energies, 4 runs (60 atoms): from 32 s (12 k-points, bands at 4 k-points) to 3.4 min (9 k-points, bands at 15 k-points) on 16 vCPUs (AMD EPYC), summing to 7.5 min.", "Our DFT code, HSE06 single point with band energies (60 atoms, 4 k-points, bands at 3 k-points): 37 min on 32 vCPUs (AMD EPYC).", "Our DFT code, r²SCAN DFPT Γ-point phonons, permittivity and Born charges with their ground state (60 atoms, 12 k-points, further k-points of its own for the field's response): 35 s on one H100 GPU.", "pydefect, finite-size charge corrections, 30 runs: 2 to 3 s each on 4 vCPUs (AMD EPYC), summing to 70 s.", "Its runs, timed or not, include those on the perfect crystal, and any on an element, but not those behind its hull of competing phases."]}}